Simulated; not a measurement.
{"formula": "Sr3GeS4", "space_group": "Pmn2_1", "property": "Bader charges", "method": {"name": "r²SCAN+rVV10, with Bader's analysis of the density", "program": "our DFT code", "known_error": "In our tests on over 100 crystals, our DFT code's and VASP's mean charges of an element differed by 0.01 e in the median, and by about 0.3 e at most, in perchlorates, where our DFT code's match a calculation with all the electrons."}, "notes": ["Sites are numbered by element in the order of the structure's list, and are given only where an element's atoms differ by 0.05 e or more.", "A Bader charge is not an oxidation state: in a salt it's usually smaller, and in an alloy it also counts how the atoms share the space.", "Our own script averages the atoms' charges, and gives any maximum of the density on a bond between two like atoms of a non-metal or metalloid to those atoms.", "The remaining notes are on the crystal's structure and ground state.", "The gap in r²SCAN+rVV10 is typically 20 to 30% too narrow, by our tests."], "structure": {"cell": {"a": 11.847, "b": 5.963, "c": 5.966}, "sites": [["Sr", "2a", 0, 0.2444, 0], ["Sr", "4b", 0.2499, 0.249, 0.4967], ["Ge", "2a", 0, 0.7767, 0.4672], ["S", "2a", 0, 0.1764, 0.4975], ["S", "2a", 0, 0.7471, 0.068], ["S", "4b", 0.2487, 0.7496, 0.4949]], "relaxed_in": "r²SCAN+rVV10", "starting_structure": "a calculated one from the Alexandria database"}, "values": {"mean_charges_e": {"Sr": 1.53, "Ge": 0.82, "S": -1.35}, "charges_of_unlike_sites_e": {"S1": -1.27, "S2": -1.27, "S3": -1.43}, "mean_basin_volumes_Å3": {"Sr": 18.9, "Ge": 21.6, "S": 33.1}}, "ground_state": {"method": "r²SCAN+rVV10", "program": "our DFT code", "energy_above_hull_meV_per_atom": 56, "magnetic_order": "none"}, "run_times": {"this_property": ["Our DFT code, r²SCAN+rVV10 single point with Bader charges (16 atoms, 100 k-points): 14 s on 16 vCPUs (AMD EPYC)."]}}